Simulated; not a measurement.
{"formula": "CsYMgSe3", "space_group": "P2_1/m", "property": "orbital make-up of the electronic states", "method": {"name": "r²SCAN+rVV10, with Löwdin's projections of the states", "program": "our DFT code", "known_error": "In our tests on 61 crystals, our DFT code and VASP agreed within 0.05 eV on a centre and 1 point on a share nine times in ten, but another choice of orbitals often changes a share by 10 to 60% of itself, and typically moves a centre by 0.1 eV, or by 0.3 for an early metal's d and 0.7 for a metal's p."}, "notes": ["Our DFT code projects the states on free atoms' orbitals, made orthogonal by Löwdin's method, and our own script averages over energy, so counts and shares are approximate.", "A shell's centre is the mean energy of the middle 80% of its filled states, over all its element's atoms, and its marks are the means around their 10% and 90% points. Its count includes its share of the bonds, so a formally empty shell has one too.", "Energies are from the valence-band top, and states are counted down to −17 eV. A shell may have gaps between its marks, so its centre is a mean and needn't be a level. Weight in a distant band can pull a mark far out, and the centre too.", "The shares of the highest filled and the lowest empty state are means over any states that are degenerate with them. Those within 0.3 eV can differ, since a flatter band nearby can outweigh that state.", "The rest of the states lies in shells that aren't named, such as most elements' outer s, or in no orbital, as between the atoms. Most metals' empty p shells aren't projected on, so their neighbours' counts and shares take in part of that weight.", "The empty d shell of Cs isn't projected on, so the other atoms' shares take in part of that weight.", "The d shell of Y is wide enough to take in part of the neighbours' states, so its weight in the filled states can be too high.", "These states are calculated without spin–orbit coupling, which would split Cs 5p and Se 4p.", "The remaining notes are on the crystal's structure and ground state.", "The gap in r²SCAN+rVV10 is typically 20 to 30% too narrow, by our tests."], "caution": "The crystal's structure or ground state is in some doubt; see the notes after the results.", "structure": {"cell": {"a": 9.5, "b": 4.25, "c": 10.248, "beta": 110.24}, "sites": [["Cs", "2e", 0.2201, 0.25, 0.2451], ["Y", "2e", 0.6689, 0.25, 0.1305], ["Mg", "2e", 0.0841, 0.25, 0.6134], ["Se", "2e", 0.1231, 0.25, 0.8679], ["Se", "2e", 0.5214, 0.25, 0.8428], ["Se", "2e", 0.8024, 0.25, 0.4509]], "relaxed_in": "r²SCAN+rVV10", "starting_structure": "a calculated one from the Alexandria database"}, "values": {"filled_shells": {"Cs 5p": {"electrons_per_atom": 6.0, "centre_eV": -7.8, "lower_mark_eV": -8.1, "upper_mark_eV": -7.7}, "Y 4d": {"electrons_per_atom": 1.8, "centre_eV": null, "lower_mark_eV": null, "upper_mark_eV": -0.9}, "Se 4p": {"electrons_per_atom": 5.0, "centre_eV": -1.51, "lower_mark_eV": -3.0, "upper_mark_eV": -0.5}}, "shares_within_0.3_eV_of_the_valence_band_top_percent": {"Se 4p": 94, "Y 4d": 3, "the rest": 3}, "shares_within_0.3_eV_of_the_conduction_band_bottom_percent": {"Y 4d": 74, "Se 4p": 9, "the rest": 16}, "shares_of_the_highest_filled_state_percent": {"Se 4p": 96, "Y 4d": 1, "the rest": 3}, "shares_of_the_lowest_empty_state_percent": {"Y 4d": 69, "Se 4p": 6, "the rest": 25}}, "ground_state": {"method": "r²SCAN+rVV10", "program": "our DFT code", "energy_above_hull_meV_per_atom": 32, "magnetic_order": "none"}, "notes_on_the_results": {"notes": ["Part of Y 4d lies far down, among the s bands, which pull its lower mark down to −10.4 eV, and can pull its centre too, which comes out at −2.45 eV, so neither is given as a value.", "The highest energy at which Cs 5p holds most of the states is −7.52 eV, and the next band begins 3.80 eV above that.", "The remaining notes are on the crystal's structure and ground state.", "Another structure of this formula, one from OQMD in space group Cmcm, lies 20 meV per atom below the crystal."]}, "run_times": {"this_property": ["Our DFT code, r²SCAN+rVV10 single point with density of states (12 atoms, 54 k-points, 546-point k-mesh for the density of states): 60 s on 16 vCPUs (Intel Xeon)."]}}